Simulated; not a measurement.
{"material": "bilayer SnSb₂Te₄", "family": "van der Waals bilayers", "design": {"layer": "SnSb2Te4"}, "joint": "bilayer SnSb₂Te₄", "method": "Two layers in vacuum, at 0 K, with their atoms and lattice relaxed in r²SCAN+rVV10 (PAW, 500 eV, and 700 eV for the lattice). They are also pressed up to 1.2 Å closer and relaxed again, and the lower minimum is kept. Stiffnesses are those between the layers' centres of mass, with each plane of atoms free to move as a whole, and that for shear is the mean of two directions. The parted layers keep the joint's lattice. Where a crystal has two unlike gaps that alternate, only one is calculated. Band gaps are found on a k-mesh, where any spin–orbit shift is r²SCAN's, and any shift to HSE06 is interpolated from a mesh that may be coarser. Energies and forces have no spin–orbit coupling or dipole correction. No other stacking, magnetic order or charge-density wave is sought.", "check_against_measurements": {"summary": "Against the shear modes of few-layer graphene, hBN and 18 stacks of chalcogenides, measured by Raman scattering or pump and probe, the mean shear stiffness was 38% off in a change between two of them, and it met the check's bar only without Bi₂Te₃ (Zhao et al., 2014), which had been set aside beforehand. It was too low in every case, and by 26 to 62% in the tellurides, among them MnBi₂Te₄ (Bartram et al., 2022), the only magnet or ternary, and one crystal's softer direction was threefold off (Froehlicher et al., 2017). Against breathing modes the normal stiffness was too low in 17 of 20 crystals, and most of its error is from Bi₂Te₃ and MnBi₂Te₄, whose measurements others contradict. The gap was 0.15 Å wider on average than 26 bulk crystals' (Crystallography Open Database), or 0.08 Å without the four whose outermost atoms are pnictogens. The work of separation missed its bar, and at 0.19 J/m² off in a change did no better than predicting none.", "properties": {"shear stiffness": {"bar": "met", "least_change_taken_as_resolved": "40%"}, "normal stiffness": {"bar": "missed, with an error in a change of 76% on all 20 crystals, against a bar of 28%, and 104% for predicting no change", "least_change_taken_as_resolved": "80%"}, "gap between the layers": {"bar": "missed, with an error in a change of 0.33 Å, against a bar of 0.15, and 0.64 for predicting no change", "least_change_taken_as_resolved": "0.35 Å"}}, "failed": {"work of separation": "an error in a change of 0.19 J/m², against a bar of 0.10 and 0.19 for predicting no change"}}, "start": "The layers began as they lie in a library's structure of the crystal, which a learned potential had relaxed. Their gap began at 3.16 Å. Once relaxed, they were pressed 1.2 Å closer and relaxed again, which led to the same energy, within 0.002 J/m².", "spins": "The calculation has no spin polarisation.", "k_mesh": [14, 14], "values": {"normal_stiffness_GPa_per_nm": 31.3, "breathing_mode_per_cm": 13.9, "breathing_mode_share_of_rigid_motion": 0.98, "shear_stiffness_GPa_per_nm": 17.1, "shear_modes_per_cm": [10.3, 10.3], "gap_between_outermost_nuclei_angstrom": 2.932, "nearest_atoms": "Te–Te", "nearest_distance_angstrom": 3.85, "work_of_separation_J_per_m2": 0.328, "rigid_pull_angstrom_and_J_per_m2": [[-0.3615, 0.0323], [-0.1815, 0.0071], [-0.0015, 0.0], [0.1785, 0.0053], [0.3585, 0.019], [0.5385, 0.0379], [0.7185, 0.0598], [0.8985, 0.0829], [1.0785, 0.1059]], "one_layer_as_it_lies_in_the_joint": {"method": "HSE06 plus r²SCAN's spin–orbit shift", "band_gap_eV": 0.69}, "bilayer": {"method": "HSE06 plus r²SCAN's spin–orbit shift", "band_gap_eV": 0.31}}, "structure_before_relaxing": {"lattice_angstrom": [[4.3611, 0.0, 0.0], [-2.1806, 3.7768, 0.0], [0.0, 0.0, 43.2]], "symbols": ["Sn", "Te", "Te", "Sb", "Sb", "Te", "Te", "Sn", "Te", "Te", "Sb", "Sb", "Te", "Te"], "positions_angstrom": [[0.0, 0.0, 14.489], [0.0, 2.518, 12.596], [2.181, 1.259, 16.382], [2.181, 1.259, 10.614], [0.0, 2.518, 18.364], [0.0, 0.0, 8.959], [0.0, 0.0, 20.019], [2.181, 1.259, 28.711], [0.0, 0.0, 26.818], [0.0, 2.518, 30.604], [0.0, 2.518, 24.836], [0.0, 0.0, 32.586], [2.181, 1.259, 23.181], [2.181, 1.259, 34.241]], "layer": [0, 0, 0, 0, 0, 0, 0, 1, 1, 1, 1, 1, 1, 1]}, "structure": {"lattice_angstrom": [[4.3264, 0.0, 0.0], [-2.1632, 3.7467, 0.0], [0.0, 0.0, 43.2]], "symbols": ["Sn", "Te", "Te", "Sb", "Sb", "Te", "Te", "Sn", "Te", "Te", "Sb", "Sb", "Te", "Te"], "positions_angstrom": [[0.0, 0.0, 14.599], [0.0, 2.498, 12.708], [2.163, 1.249, 16.489], [2.163, 1.249, 10.724], [0.0, 2.498, 18.47], [0.0, 0.0, 9.072], [0.0, 0.0, 20.135], [2.163, 1.249, 28.603], [0.0, 0.0, 26.712], [0.0, 2.498, 30.493], [0.0, 2.498, 24.732], [0.0, 0.0, 32.477], [2.163, 1.249, 23.067], [2.163, 1.249, 34.129]], "layer": [0, 0, 0, 0, 0, 0, 0, 1, 1, 1, 1, 1, 1, 1]}, "run_times": ["r²SCAN+rVV10 relaxation of the lattice in the DFT code, 2 runs (14 atoms): 122 to 382 s each on 16 vCPUs (AMD EPYC).", "r²SCAN+rVV10 relaxation, 3 runs (7 to 14 atoms): 19 to 29 s each on 16 vCPUs (AMD EPYC).", "r²SCAN+rVV10 single points, 9 runs (14 atoms): 96 to 689 s each on 16 vCPUs (AMD EPYC, Intel Xeon).", "r²SCAN+rVV10 band edges, 4 runs (7 to 14 atoms): 6 to 23 s each on 16 vCPUs (AMD EPYC).", "r²SCAN spin–orbit band edges (7 atoms): 30 s on 16 vCPUs (AMD EPYC).", "HSE06 band edges, 2 runs (7 to 14 atoms): 63 to 131 s each on 16 vCPUs (AMD EPYC).", "r²SCAN spin–orbit band edges (14 atoms): 44 s on 60 vCPUs (AMD EPYC)."]}